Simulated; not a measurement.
{"formula": "SrC4O4·3H2O", "space_group": "P-1", "property": "relaxed structure and formation energy", "method": {"name": "r²SCAN+rVV10", "program": "dft", "known_error": "On molecular and organic crystals with hydrogen in our tests, none with a Hubbard U, it put 14 formation energies 0.1 eV per atom below their measured enthalpies, and made volumes 5% too small, on average. Its competing phases and elements may have used any of our builds. Put on one zero, their energies agreed within 0.13 meV per atom in nine of ten, but about one magnetic run in fifty ended in another state."}, "notes": ["A learned potential took the relaxation's first steps, and DFT finished it. No distortion of lower symmetry was looked for, except any that an order of spins or orbitals brings, so the crystal may be unstable against one.", "The hull is built from a list of measured and predicted phases of these elements, in the same method. Most of those were relaxed by a learned potential and then loosely by DFT, which in a few left the potential's cell as it was.", "The formation energy leaves out zero-point energy, which matters with so much hydrogen.", "A label such as H1 counts that element's sites, in the structure's order.", "The gap in r²SCAN+rVV10 is typically 20 to 30% too narrow, by our tests."], "values": {"formation_energy_eV_per_atom": -1.182, "energy_above_hull_meV_per_atom": 165, "cohesive_energy_eV_per_atom": 4.89, "band_gap_eV": 2.9, "gap_is_direct": false, "least_direct_gap_eV": 2.99, "density_g_per_cm3": 2.41, "volume_Å3_per_atom": 9.73, "magnetic_order": "none", "dimensions_of_bonding": 2, "is_polar": false, "nearest_neighbours_Å": {"H–O": 0.98, "C–O": 1.25, "Sr–O": 2.51}, "neighbours": {"Sr": "8 O at 2.51 to 2.71 Å", "H1, H3, H4, H5 and H6": "1 O at 0.98 Å, facing 1 O at 1.75 to 1.83 Å (O–H···O 147 to 172°)", "H2": "1 O at 0.99 Å, facing 1 O at 1.71 Å (O–H···O 175°)", "C1, C2, C3 and C4": "1 O at 1.25 to 1.26 Å and 2 C at 1.46 to 1.48 Å", "O1 and O4": "1 C at 1.25 Å and 1 Sr at 2.53 to 2.62 Å", "O2": "1 C at 1.25 Å and 2 Sr at 2.61 and 2.67 Å", "O3": "2 H at 0.98 and 0.99 Å (105° apart) and 2 Sr at 2.63 and 2.71 Å (Sr–O–Sr 110°)", "O5 and O6": "2 H at 0.98 Å (101 to 107° apart) and 1 Sr at 2.51 to 2.62 Å", "O7": "1 C at 1.26 Å"}, "lowest_mixture_of_other_formulas": [{"formula": "H2O", "space_group": "R-3", "share_of_atoms": 0.5, "formation_energy_eV_per_atom": -1.067, "structure_is_from": "the Materials Project"}, {"formula": "SrCO3", "space_group": "Pnma", "share_of_atoms": 0.278, "formation_energy_eV_per_atom": -2.512, "structure_is_from": "the Materials Project"}, {"formula": "C", "share_of_atoms": 0.139}, {"formula": "CO2", "space_group": "Pa-3", "share_of_atoms": 0.083, "formation_energy_eV_per_atom": -1.384, "structure_is_from": "the Materials Project"}], "energy_above_that_mixture_meV_per_atom": 165}, "structure": {"cell": {"a": 6.571, "b": 7.973, "c": 8.1, "alpha": 117.95, "beta": 95.48, "gamma": 104.98}, "sites": [["Sr", "2i", 0.0623, 0.2204, 0.3065], ["H", "2i", 0.207, 0.9134, 0.4705], ["H", "2i", 0.3147, 0.9342, 0.0548], ["H", "2i", 0.3535, 0.1058, 0.0073], ["H", "2i", 0.3694, 0.0465, 0.6779], ["H", "2i", 0.4796, 0.8018, 0.5415], ["H", "2i", 0.4931, 0.6099, 0.3769], ["C", "2i", 0.102, 0.3126, 0.8317], ["C", "2i", 0.1734, 0.4826, 0.7977], ["C", "2i", 0.2397, 0.444, 0.031], ["C", "2i", 0.3151, 0.609, 0.9937], ["O", "2i", 0.0256, 0.866, 0.2644], ["O", "2i", 0.128, 0.5107, 0.6611], ["O", "2i", 0.2395, 0.0113, 0.0228], ["O", "2i", 0.2714, 0.4233, 0.1737], ["O", "2i", 0.2739, 0.9086, 0.5814], ["O", "2i", 0.4168, 0.2695, 0.5006], ["O", "2i", 0.4448, 0.7889, 0.0906]], "relaxed_in": "r²SCAN+rVV10", "before_relaxation": {"source": "a calculated one from the Materials Cloud three-dimensional crystals database, as copied in the data set Massive Atomic Diversity", "space_group": "P-1", "cell": {"a": 6.48, "b": 8.008, "c": 8.206, "alpha": 117.62, "beta": 96.94, "gamma": 104.9}, "sites": [["Sr", "2i", 0.0694, 0.2208, 0.306], ["H", "2i", 0.2035, 0.9175, 0.4774], ["H", "2i", 0.3181, 0.9321, 0.053], ["H", "2i", 0.358, 0.1076, 0.0077], ["H", "2i", 0.3745, 0.0492, 0.6902], ["H", "2i", 0.4653, 0.8015, 0.541], ["H", "2i", 0.477, 0.6097, 0.3712], ["C", "2i", 0.0964, 0.3089, 0.8262], ["C", "2i", 0.1692, 0.4782, 0.7925], ["C", "2i", 0.2362, 0.4425, 0.0268], ["C", "2i", 0.3129, 0.6065, 0.9894], ["O", "2i", 0.0337, 0.8707, 0.2721], ["O", "2i", 0.1236, 0.5051, 0.6555], ["O", "2i", 0.2408, 0.0125, 0.0234], ["O", "2i", 0.2682, 0.4231, 0.17], ["O", "2i", 0.2724, 0.9105, 0.5893], ["O", "2i", 0.4286, 0.2709, 0.502], ["O", "2i", 0.4449, 0.7884, 0.0858]]}}, "notes_on_the_results": {"notes": ["Through its 8 O, Sr shares edges with 2 Sr. That count leaves out C.", "The strongest bonds, judged by their lengths, form layers, and the shortest contact between those is H–O at 1.75 Å. Between atoms other than H it is O–O at 2.65 Å.", "The formation energy is relative to fcc Sr (ferromagnetic in r²SCAN+rVV10, unlike the real metal; the moments lower that metal by about 8 meV per Sr atom), H₂ molecules, graphite and O₂ molecules.", "Another structure of this formula, in space group P2_1, lies 45 meV per atom below the crystal. That structure has a formation energy of −1.227 eV per atom and 9.8 Å³ per atom, and is listed with 36 atoms in its primitive cell. On its own mesh of k-points, that structure's gap is 5.2 eV in r²SCAN+rVV10. The Materials Project or the COD lists a sample in that space group.", "No moments survive from a start with parallel spins.", "The band gap is indirect, from a point near k = (0.07, 0.49, −0.12) to the zone-boundary point k = (0.5, −0.5, 0). The least direct gap lies at the zone-boundary point k = (0.5, −0.5, 0.5). Here k is in the reciprocal axes of the conventional cell."]}, "run_times": {"relaxation_and_ground_state": ["The learned potential PET-MAD, first guess at the structure, which DFT may not use (36 atoms): 21 s on 4 vCPUs (Intel Xeon).", "r²SCAN+rVV10 single point (36 atoms, 36 k-points, spin-polarised): 10 s on 16 vCPUs (AMD EPYC).", "r²SCAN+rVV10 relaxation, 2 runs (36 atoms): 14 s (120 k-points, 2 steps) and 22 s (36 k-points, 10 steps) on 16 vCPUs (AMD EPYC).", "r²SCAN+rVV10 single point with band energies, 3 runs (36 atoms, 36 k-points): from 7 s (bands at 15 k-points) to 16 s (bands at 146 k-points) on 16 vCPUs (AMD EPYC), summing to 35 s.", "Together these used 23 vCPU-minutes."]}}